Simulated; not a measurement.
{"title": "A matched pair for the selective deposition of Mo: MoF₆, with Hacac as the inhibitor, on Mo(110) and on Si₃N₄", "precursor": "MoF₆ [molybdenum hexafluoride]", "inhibitor": "Hacac [acetylacetone (enol)]", "co-reactant": "H₂ [hydrogen]", "series": ["Selective deposition: each precursor, after Hacac [acetylacetone (enol)], on two surfaces. The first is bare Mo(110), and the second is amorphous Si₃N₄ with 4.3 NH₂ and 4.3 NH per nm²", "Selective deposition: MoF₆ [molybdenum hexafluoride], after each inhibitor, on two surfaces. The first is bare Mo(110), and the second is amorphous Si₃N₄ with 4.3 NH₂ and 4.3 NH per nm²"], "method": "Plane-wave PAW DFT, on periodic slabs. Learned potentials quenched any glass and proposed the poses and paths, and r²SCAN+rVV10 refined the lowest, so it gives the structures, bond lengths and charges. The other functionals' energies are single points on those structures, with hybrids only where the slab has a gap. A lower pose or path may exist, and only a few sorts of first reaction were searched. On a layer those were up to three sorts at what is left of the surface, and one attack on the inhibitor.", "known_errors": "Such calculations failed our test of whether they predict a measured selectivity. A kinetic rule, which we fixed beforehand, turned their energies into a call of growth on one surface, on the other, or with no selectivity. It was right for 22 of 50 published cases (44%), where always saying “no selectivity” is right for 25. Of the 25 selective cases it got 6 and had 3 backwards, and it called 9 of the other 25 selective. Where all the functionals agreed it was right for 19 of 38. On 24 further cases it got 11, as does that same guess. This tests the slabs, the energies and that rule together, and says nothing of any one energy's accuracy. The simpler comparisons of rates that are given here weren't tested themselves, and neither they nor the methods' agreement should be read as a forecast of whether or where a film grows. Each surface is one small, ideal patch, which is taken to stay as it is. A rate is that of the most reactive site that was found, however scarce, so a face with few such sites can seem as reactive as one with many. Steps, grain boundaries, dirt, later reactions, the precursor's decomposition in the gas and the growth of nuclei are left out, so a ratio of first steps' rates isn't a film's selectivity. This method's transition states missed our check against measurements: r²SCAN+rVV10 put 18 of 19, mostly of small molecules on silicon and metals, lower against the gas than experiments do, and was off by 0.38 eV on average (76% of their mean size, or 3.7 decades in a rate at 250 °C), and rev-vdW-DF2 by 0.30 eV (59%). A second check judged r²SCAN+rVV10's mean errors by pass marks that we fixed beforehand. Its measurements are mostly of small molecules, and its desorptions mostly of weakly bound ones, near 200 K. The 55 free-energy barriers to desorption from metals were 22% off, mostly too high, which passes, but is no better than guessing one value for all (rev-vdW-DF2 was 30% off, mostly too low, and misses). Without Au and Ag r²SCAN+rVV10's error is 32%, which would miss. The 31 on bare oxides and graphite were 18% off, which passes (rev-vdW-DF2 was 29% off, and misses). The 20 prefactors of desorption were 1.5 decades off, mostly too high, which only just passes, but is no better than guessing one value for all. The 16 free-energy barriers to a first reaction on metals were 26% off, mostly too low, which misses (rev-vdW-DF2 was 26% off, mostly too low, and misses). The 14 free-energy barriers to a layer's decomposition on metals were 51% off, mostly too high, which misses, and is no better than guessing one value for all (rev-vdW-DF2 was 50% off, and misses). The worst was four times too high, in a perfect layer that left its fragments no free site, and 3 more layers gave no value. The 10 chances that a precursor reacts at a collision were 4.2 decades off, too high in 8, which misses, and is no better than guessing one value for all (rev-vdW-DF2 was 4.0 decades off, too high in 8, and misses). About half of those references are our estimates from the dose that saturates a face, whereas the calculation is for its best site. The 12 chances that H₂ or CH₄ reacts at a collision with a metal were 1.6 decades off, too high in 12, which passes (rev-vdW-DF2 was 1.0 decades off, too high in 10, and passes). The 43 full layers' densities were 27% off, which misses. On metals the outcome was right for 42 of 43 molecules that react on heating, and 18 of 27 that leave whole, which misses. Another 5 of its slowest cases hadn't ended. No rate was checked for a precursor of Mo, Ru or Hf, on a native oxide, or for any precursor on a layer. The Si₃N₄ slab isn't in its lowest form. The values here count from the slab as it was prepared, unless they say otherwise.", "definitions": "Energies are electronic ones, in eV, with no zero-point term. A binding energy, a top and a reaction energy count from the surface and the molecule apart, and are negative where they lie lower. A reaction's top is its highest saddle, or what stands in for one, and its products may lie higher still. Its barrier is that top above the whole molecule's bound state, as it's given. No barrier was searched between that state and the gas or a path's start, so the desorption barrier is taken as the binding's size. A reaction's values are those of the site where its path was followed, and its product may lie lower at another. A table of the fastest reaction's rates takes each method's own fastest at each temperature. But on a layer each reaction's way in from the gas was followed too, and gives the top where it's the harder step. A layer's loss counts from the intact layer, with any co-reactant apart. It's that of one of the better-held molecules, so a weaker one may go sooner, and the last ones later. A method that has no value for it is given r²SCAN+rVV10's in the fates. Those and the uptakes are a freshly dosed layer's, before any co-reactant. A star marks what is bound to the surface, and ·H a molecule or ligand that has taken up a hydrogen.", "rates": {"about": "Rates are by transition-state theory, from each named method's energies on r²SCAN+rVV10's structures, with a value for each temperature. The spread is the range of the methods' logarithms. rev-vdW-DF2 and optB88-vdW are close kin, so their agreement shows little. Gases are ideal, with their translation, rigid rotation, symmetry number and spin. Calculated vibrations are r²SCAN+rVV10's harmonic ones, of the whole molecule and of the surface's light atoms that it engages. A small imaginary one counts as real, and any under 50 cm⁻¹ is raised to that. Vibrations from the clean face are r²SCAN+rVV10's harmonic ones for the same sort of state without the inhibitor, so they leave out any entropy that crowding takes. Estimated vibrations come from a rule of ours, which turns a gas's rigid motions into soft vibrations and is fitted to calculated ones, so their prefactors are only typical ones. On 919 calculated states, most of them outside that fit, it misses the free energy's thermal part by 12% on average (about 13-fold in a rate at 280 °C), and by far more with bulky ligands, so it's shifted to match a like calculated state where there is one. Every site is taken to cover 0.2 nm², to match the calculated one, to ignore its neighbours and to trap each molecule that strikes it while it's empty. Desorption follows from that by detailed balance. “At once” marks a constant over kT/h, about 10¹³ s⁻¹, where this theory fails and no spread is given. A reaction's rate is how fast an unreacted site is converted for good, if that were its only reaction. A product can fall back until its by-product leaves, or until a further step uses it up, which is assumed to take a second. Only the time that a site spends unreacted is counted, so a rate can exceed that step's. A reaction with no barrier, whose product lies below the bound molecule, is taken straight from the gas, with no wait as that molecule, so its rate is an upper limit. A layer's group that leaves as a molecule counts as lost only once it's in the gas. An H atom that splits off an arriving molecule on a metal is assumed not to return. The rate includes the wait for a molecule, so it can't exceed the collisions, and methods that all reach that limit may still differ on the barrier. Tunnelling, other conformers and a weakly bound molecule's free gliding are left out, so the spread isn't the whole error. These are single steps on an ideal face, and not rates of growth.", "celsius": [250, 400, 550], "pressures_Pa": {"precursor": 10, "inhibitor": 100, "co-reactant": 100}}, "surfaces": {"Mo(110)": {"is": "bare Mo(110)", "work_function_eV": {"r²SCAN+rVV10": 4.74}}, "Si₃N₄": {"is": "amorphous Si₃N₄ with 4.3 NH₂ and 4.3 NH per nm²", "note": "This is one patch of 1.2 nm² of one glass, whose sites differ from each other and from other patches'. Its top has tetrahedra that share an edge, which may be unusually reactive.", "slab's_band_edges_from_the_vacuum_eV": {"r²SCAN+rVV10": {"highest_filled": -4.53, "lowest_empty": -0.76}, "HSE06-D3(BJ)": {"highest_filled": -5.15, "lowest_empty": -0.75}}}}, "precursor_on_the_clean_surfaces": {"Mo(110)": {"cell": "1.12 nm², 64 atoms before the gas, 3×3 k-points and 570 eV", "whole_molecule": {"held_by": "4 bonds between its F and the face's Mo and 2 bonds between its Mo and the face's Mo", "shortest_distances_Å": {"its F to the face's Mo": 2.07, "its Mo to the face's Mo": 3.21}, "its_most_stretched_bond": "Mo–F, by 13%", "bader_charge_of_the_bound_molecule_e": -1.64, "binding_energy_eV": {"r²SCAN+rVV10": -3.39, "rev-vdW-DF2": -2.59, "optB88-vdW": -2.79, "spread": "0.80 eV (24%)"}, "vibrations": "calculated", "desorption": {"log10_prefactor_per_second_at_400_C": 15.7, "log10_rate_constant_per_second": {"r²SCAN+rVV10": [-15.9, -8.8, -4.3], "rev-vdW-DF2": [-8.1, -2.8, 0.6], "optB88-vdW": [-10.0, -4.3, -0.7], "spread": [7.8, 6.0, 4.9]}}}, "fastest_reaction_by_r²SCAN+rVV10_at_400_C": {"equation": "MoF₆ → MoF₄* + F* + F*", "doubts": ["Some of these results are doubtful; see the notes after them."], "sort": "a reaction in which its Mo–F bond parts", "bader_charge_of_the_gas's_atoms_at_its_end_e": -3.02, "reaction_energy_eV": {"r²SCAN+rVV10": -6.16, "rev-vdW-DF2": -5.26, "optB88-vdW": -5.4, "spread": "0.90 eV (15%)"}, "vibrations": "calculated", "notes_on_the_results": {"doubts": ["No barrier was found on the path to its product, so its rate is an upper limit.", "Its reaction energy is that of a lower form of the product, to which no way was calculated."]}}, "other_reactions": [{"equation": "MoF₆ → MoF₄* + F* + F*, in which further bonds part too", "doubts": ["Some of these results are doubtful; see the notes after them."], "r²SCAN+rVV10": {"reaction_energy_eV": -6.08}, "notes_on_the_results": {"doubts": ["Bonds other than its own changed too, and the energies include that.", "Its reaction energy is that of a lower form of the product, to which no way was calculated."]}}]}, "Si₃N₄": {"cell": "1.16 nm², 105 atoms before the gas, 1×1 k-points and 570 eV", "whole_molecule": {"held_by": "1 bond between its Mo and the face's N and 4 hydrogen bonds between its F and the face's H", "shortest_distances_Å": {"its Mo to the face's N": 2.32, "its F to the face's H": 2.12}, "bader_charge_of_the_bound_molecule_e": -0.38, "binding_energy_eV": {"r²SCAN+rVV10": -1.23, "rev-vdW-DF2": -0.95, "optB88-vdW": -1.14, "HSE06-D3(BJ)": -1.15, "spread": "0.28 eV (23%)"}, "vibrations": "calculated", "desorption": {"log10_prefactor_per_second_at_400_C": 17.3, "log10_rate_constant_per_second": {"r²SCAN+rVV10": [7.0, 9.3, 10.8], "rev-vdW-DF2": [9.7, 11.4, 12.5], "optB88-vdW": [7.9, 10.0, 11.3], "HSE06-D3(BJ)": [7.8, 9.9, 11.3], "spread": [2.7, 2.1, 1.7]}}}, "fastest_reaction_by_r²SCAN+rVV10_at_400_C": {"equation": "N–H* + MoF₆ → N–MoF₅* + HF", "doubts": ["Some of these results are doubtful; see the notes after them."], "sort": "exchange of its F with the face's N–H", "lengths_at_its_top_Å": {"N–H, parting": 1.43, "Mo–F, parting": 1.9, "Mo–N, forming": 2.2}, "barrier_eV": {"r²SCAN+rVV10": 0.59, "rev-vdW-DF2": 0.58, "optB88-vdW": 0.62, "HSE06-D3(BJ)": 0.6, "spread": "0.04 eV (7%)"}, "reaction_energy_with_the_by_product_in_the_gas_eV": {"r²SCAN+rVV10": -0.37, "rev-vdW-DF2": -0.33, "optB88-vdW": -0.47, "HSE06-D3(BJ)": -0.64, "spread": "0.31 eV (84%)"}, "desorption_barrier_of_the_by_product_eV": {"r²SCAN+rVV10": 0.44, "rev-vdW-DF2": 0.39, "optB88-vdW": 0.44, "HSE06-D3(BJ)": 0.35, "spread": "0.09 eV (20%)"}, "vibrations": "calculated", "log10_prefactor_per_second_at_400_C": 12.1, "notes_on_the_results": {"doubts": ["Another proposed path, which might be lower, came to nothing in DFT."]}}, "other_reactions": [{"equation": "MoF₆ → MoF₅* + F*, opening one of the face's Si–N bonds", "r²SCAN+rVV10": {"reaction_energy_eV": -1.85}, "notes_on_the_results": {"doubts": ["At 400 °C its product mostly falls back."]}}]}}, "inhibitor_on_the_clean_surfaces": {"Mo(110)": {"cell": "1.12 nm², 64 atoms before the gas, 3×3 k-points and 540 eV", "whole_molecule": {"held_by": "2 bonds between its O and the face's Mo and 6 bonds between its C and the face's Mo", "shortest_distances_Å": {"its O to the face's Mo": 2.04, "its C to the face's Mo": 2.22}, "its_most_stretched_bond": "C–O, by 10%", "bader_charge_of_the_bound_molecule_e": -1.25, "binding_energy_eV": {"r²SCAN+rVV10": -2.92, "rev-vdW-DF2": -2.55, "optB88-vdW": -2.43, "spread": "0.49 eV (17%)"}, "vibrations": "calculated", "desorption": {"log10_prefactor_per_second_at_400_C": 20.0, "log10_rate_constant_per_second": {"r²SCAN+rVV10": [-8.1, -1.8, 2.1], "rev-vdW-DF2": [-4.5, 1.0, 4.4], "optB88-vdW": [-3.3, 1.9, 5.2], "spread": [4.8, 3.7, 3.1]}}}, "fastest_reaction_by_r²SCAN+rVV10_at_400_C": {"equation": "Hacac → C₅H₇O₂* + H*, by C–H scission", "doubts": ["Some of these results are doubtful; see the notes after them."], "sort": "scission of one of its C–H bonds", "lengths_at_its_top_Å": {"C–H, parting": 1.49}, "bader_charge_of_the_gas's_atoms_at_its_end_e": -1.76, "barrier_eV": {"r²SCAN+rVV10": 0.21, "rev-vdW-DF2": 0.19, "optB88-vdW": 0.23, "spread": "0.04 eV (19%)"}, "top_eV": {"r²SCAN+rVV10": -2.71, "rev-vdW-DF2": -2.35, "optB88-vdW": -2.2, "spread": "0.51 eV (19%)"}, "vibrations": "calculated", "log10_prefactor_per_second_at_400_C": 13.3, "notes_on_the_results": {"doubts": ["Its reaction energy is that of a lower form of the product, to which no way was calculated."]}}, "log10_rate_of_the_fastest_reaction_per_site_per_second": {"r²SCAN+rVV10": [5.4, 5.3, 5.3], "rev-vdW-DF2": [5.4, 5.3, 5.3], "optB88-vdW": [5.4, 5.3, 5.3], "spread": [0.0, 0.0, 0.0]}, "other_reactions": [{"equation": "Hacac → acac* + H*, by O–H scission", "r²SCAN+rVV10": {"top_eV": -2.21}}]}, "Si₃N₄": {"cell": "1.16 nm², 105 atoms before the gas, 1×1 k-points and 540 eV", "whole_molecule": {"held_by": "2 hydrogen bonds between its O and the face's H", "shortest_distances_Å": {"its O to the face's H": 2.11}, "bader_charge_of_the_bound_molecule_e": 0.0, "binding_energy_eV": {"r²SCAN+rVV10": -0.72, "rev-vdW-DF2": -0.67, "optB88-vdW": -0.85, "HSE06-D3(BJ)": -0.76, "ωB97M-V": -0.76, "spread": "0.18 eV (25%)"}, "vibrations": "calculated", "desorption": {"log10_prefactor_per_second_at_400_C": 17.1, "log10_rate_constant_per_second": {"r²SCAN+rVV10": [11.6, 12.8, "at once"], "rev-vdW-DF2": [12.0, "at once", "at once"], "optB88-vdW": [10.3, 11.9, 12.8], "HSE06-D3(BJ)": [11.2, 12.5, "at once"], "ωB97M-V": [11.1, 12.5, "at once"], "spread": [1.7, null, null]}}}, "fastest_reaction_by_r²SCAN+rVV10_at_400_C": {"equation": "NH₂* + Hacac → acac* + NH₃ (one of its paths)", "doubts": ["Its top is the highest structure on the lowest way through all that DFT's search calculated, and may be no true saddle.", "Some of these results are doubtful; see the notes after them."], "sort": "condensation of its O–H with the face's N–H group", "lengths_at_its_top_Å": {"O–H, parting": 1.83, "H–N, forming": 1.02, "Si–O, forming": 1.73}, "barrier_eV": {"r²SCAN+rVV10": 1.0, "rev-vdW-DF2": 1.08, "optB88-vdW": 1.03, "HSE06-D3(BJ)": 1.06, "ωB97M-V": 0.92, "spread": "0.16 eV (16%)"}, "top_eV": {"r²SCAN+rVV10": 0.28, "rev-vdW-DF2": 0.41, "optB88-vdW": 0.19, "HSE06-D3(BJ)": 0.3, "ωB97M-V": 0.15, "spread": "0.26 eV (93%)"}, "reaction_energy_with_the_by_product_in_the_gas_eV": {"r²SCAN+rVV10": -0.43, "rev-vdW-DF2": -0.37, "optB88-vdW": -0.56, "HSE06-D3(BJ)": -0.5, "ωB97M-V": -0.58, "spread": "0.21 eV (49%)"}, "vibrations": "calculated", "log10_prefactor_per_second_at_400_C": 11.9, "notes_on_the_results": {"doubts": ["An approximate top stands in for its transition state, so its rate is rough."]}}, "log10_rate_of_the_fastest_reaction_per_site_per_second": {"r²SCAN+rVV10": [-4.3, -3.4, -2.8], "rev-vdW-DF2": [-5.5, -4.3, -3.6], "optB88-vdW": [-3.4, -2.7, -2.2], "HSE06-D3(BJ)": [-4.5, -3.6, -2.9], "ωB97M-V": [-3.1, -2.4, -2.0], "spread": [2.4, 1.9, 1.6]}, "other_reactions": [{"equation": "Hacac → acac* + H*, by O–H scission, opening one of the face's Si–N bonds", "r²SCAN+rVV10": {"top_eV": -0.42}, "notes_on_the_results": {"doubts": ["At 400 °C its product mostly falls back."]}}, {"equation": "NH₂* + Hacac → acac* + NH₃ (one of its paths)", "r²SCAN+rVV10": {"top_eV": 0.28, "reaction_energy_with_the_by_product_in_the_gas_eV": -0.04, "the_same_with_the_product_settled_to_a_lower_form_which_the_rates_do_not_use_eV": -0.2}}]}}, "inhibitor_layers": {"Mo(110)": {"form": "a layer of C₅H₇O₂ from Hacac, held by C–Mo and O–Mo bonds (Hacac → C₅H₇O₂* + ½ H₂)", "height_Å": 4.3, "bonds_to_the_face": {"C–Mo": {"for_each_molecule": 4.0, "mean_Å": 2.37}, "O–Mo": {"for_each_molecule": 4.6, "mean_Å": 2.19}}, "share_of_the_face_hidden_from_above": 0.97, "widest_opening_from_above_Å": 0.9, "widest_opening_with_one_missing_Å": 2.8, "energy_of_adding_the_first_eV": {"r²SCAN+rVV10": -3.29, "rev-vdW-DF2": -3.01, "optB88-vdW": -2.99, "spread": "0.30 eV (9%)"}, "loss_by_H₂": {"equation": "C₅H₇O₂* + H₂ → Hacac + H*", "doubts": ["Some of these results are doubtful; see the notes after them."], "reaction_energy_with_the_by_product_in_the_gas_eV": {"r²SCAN+rVV10": 1.3, "rev-vdW-DF2": 1.06, "optB88-vdW": 1.21, "spread": "0.24 eV (18%)"}, "vibrations": "calculated", "log10_rate_per_molecule_per_second": {"rev-vdW-DF2": [-3.8, -2.2, -1.1], "optB88-vdW": [-4.4, -2.6]}, "notes_on_the_results": {"doubts": ["The layer is crowded, in that its weakest molecule gains 2.1 eV less than a lone one in r²SCAN+rVV10. Any one molecule's loss can relieve that, so a fast loss may only thin the layer."]}}}, "Si₃N₄": {"form": "a layer of C₅H₇O₂ from Hacac, held by O–Si bonds, in place of some of the face's NH₂ (Hacac + NH₂* → C₅H₇O₂* + NH₃)", "molecules_in_the_cell": 4, "molecules_per_nm2": 3.4, "height_Å": 4.0, "bonds_to_the_face": {"O–Si": {"for_each_molecule": 1.0, "mean_Å": 1.68}}, "hydrogen_bonds": {"the face's N–H to its O": {"for_each_molecule": 1.0, "mean_Å": 2.02}}, "share_of_the_face_hidden_from_above": 0.93, "widest_opening_from_above_Å": 1.2, "widest_opening_with_one_missing_Å": 3.9, "face's_protons_left_in_the_cell": {"N–H": 7}, "energy_of_adding_the_first_eV": {"r²SCAN+rVV10": -0.43, "rev-vdW-DF2": -0.37, "optB88-vdW": -0.56, "HSE06-D3(BJ)": -0.5, "ωB97M-V": -0.58, "spread": "0.21 eV (49%)"}, "notes_on_the_results": {"doubts": ["By r²SCAN+rVV10 this form wouldn't be taken up in 100 s at 100 Pa and then stay for a second, between 100 and 300 °C, so the layer may not form."]}}}, "precursor_on_a_full_layer": {"Mo(110)": {"cell": "1.54 nm², with 158 atoms in the slab and its layer, 2×2 k-points and a cutoff of 570 eV", "doubts": ["Some of these results are doubtful; see the notes after them."], "whole_molecule": {"held_by": "the charge that it has traded with the surface, with no bond or hydrogen bond, going by distances", "shortest_distances_Å": {"its F to an inhibitor's H": 2.06}, "height_of_its_Mo_above_the_undisturbed_layer's_highest_heavy_atom_Å": 2.1, "bader_charge_of_the_bound_molecule_e": -0.85, "binding_energy_eV": {"r²SCAN+rVV10": -1.69, "rev-vdW-DF2": -1.38, "optB88-vdW": -1.59, "spread": "0.31 eV (18%)"}, "vibrations": "estimated", "desorption": {"log10_prefactor_per_second_at_400_C": 15.3, "log10_rate_constant_per_second": {"r²SCAN+rVV10": [0.4, 3.8, 5.9], "rev-vdW-DF2": [3.4, 6.1, 7.7], "optB88-vdW": [1.4, 4.5, 6.5], "spread": [3.0, 2.3, 1.8]}}}, "fastest_reaction_by_r²SCAN+rVV10_at_400_C": {"equation": "MoF₆ → its products* (Mo–F parted)", "doubts": ["Some of these results are doubtful; see the notes after them."], "sort": "a reaction in which its Mo–F bond parts", "lengths_at_its_top_Å": {"Mo–F, parting": 2.57}, "barrier_eV": {"r²SCAN+rVV10": 0.21, "rev-vdW-DF2": 1.15, "optB88-vdW": 0.92, "spread": "0.94 eV (448%)"}, "top_eV": {"r²SCAN+rVV10": -1.48, "rev-vdW-DF2": -0.23, "optB88-vdW": -0.67, "spread": "1.25 eV (84%)"}, "reaction_energy_eV": {"r²SCAN+rVV10": -1.91, "rev-vdW-DF2": -0.65, "optB88-vdW": -0.97, "spread": "1.26 eV (66%)"}, "vibrations": "from the clean face and estimated", "log10_prefactor_per_second_at_400_C": 12.3, "notes_on_the_results": {"doubts": ["By r²SCAN+rVV10 at 400 °C its product mostly falls back, so its rate rests on the assumed further step, and would be higher if that is quicker.", "The search moved inhibitors by up to 3.9 Å across the face, and the energies include that. No barrier to those moves was calculated, so the layer may block more than this shows."]}}, "note_on_the_rates": "They take the molecule to wait as the bound ion, whose coverage isn't known. An empty site's rate, which is an upper limit, has a log10 of 1.4 at 400 °C in r²SCAN+rVV10.", "log10_rate_of_the_fastest_reaction_per_site_per_second": {"r²SCAN+rVV10": [1.6, 0.9, -1.1], "rev-vdW-DF2": [-6.4, -4.5, -5.7], "optB88-vdW": [-5.2, -2.8, -4.3], "spread": [8.0, 5.4, 4.6]}, "other_reactions": [{"equation": "MoF₆ → MoF₅* + F*", "doubts": ["Some of these results are doubtful; see the notes after them."], "r²SCAN+rVV10": {"top_eV": -0.09, "reaction_energy_eV": -1.72}, "notes_on_the_results": {"doubts": ["At 400 °C its product mostly falls back.", "Its product has a MoF₅ with no bond to the face or the layer. Whether that would stay wasn't calculated."]}}, {"equation": "[C₅H₇O₂]* + MoF₆ → F* + [C₅H₇O₂]MoF₅*, where the inhibitor's group is in square brackets", "r²SCAN+rVV10": {"top_eV": 1.01, "reaction_energy_eV": -0.96}}], "notes_on_the_results": {"doubts": ["The bound precursor is partly or wholly an ion, with no bond to the face or the layer. Such ions repel, so this binding holds only for about one to a cell, and doesn't show that they would fill the sites. No hybrid checked that transfer of charge, which semilocal functionals tend to overstate."]}}, "Si₃N₄": "It isn't given here, since this layer isn't shown to stay at any of these temperatures, by any of the methods."}, "precursor_on_a_layer_with_one_molecule_missing": {"Mo(110)": "Its search failed, or found no lasting reaction though the full layer's did, so no value is given.", "Si₃N₄": "It isn't given here, since this layer isn't shown to stay at any of these temperatures, by any of the methods."}, "comparison": {"about": "These are calculated steps on ideal slabs, and no forecast of whether or where a film grows, even where the methods agree. A rule that we built on such steps called 22 of 50 published cases of selective deposition rightly (44%), where always saying “no selectivity” gets 25. What follows comes from the same states as the rates above. The precursor's uptake is how often an empty site gains it for at least a second. Where the bound molecule stays that long, every collision is assumed to count, less any that a calculated saddle before that state turns back. Otherwise it's the collisions times the chance of its likeliest reaction that leaves its central atom there. It has a range where a product can fall back or carry that atom off, or where the whole molecule, if it ignored its neighbours, would fill most sites but leaves within a second, as the further step that uses that state up takes a second or no time. Where r²SCAN+rVV10 has a by-product leave within that second, its calculated exit is the further step, and gives no range. By our own criterion the inhibitor stays where a lone molecule takes the layer's form within 100 s at 100 Pa, and then can't return to the gas within a second. A form that loses an H to a metal, or an acidic one to a bare metallic nitride's N or a metal's adsorbed O (whose hop to the metal is assumed), stays instead unless it's over 0.2 eV uphill in free energy, with that H adsorbed or gone as H₂ at 0.1 Pa, and always where we lack the H's energy. The layer is then taken to be complete, unless heat removes one of its molecules, or takes one over the top of a scission on a metal (other than a β hydrogen's), within a second, which may only thin it, and the precursor then has no rate. Nor has it where a form that wouldn't last crosses such a top, or loses one of two fragments other than H, sooner than it returns to the gas. Otherwise, where no form stays the surface is taken to be clean, though a few molecules may still break there, and where only another form does, whose layer wasn't calculated, the precursor has no rate. A layer is full by our own cut-off on what a further molecule gains, and a missing molecule's site is as it was before the inhibitor came. Further bonds, cross-links and reactions of a molecule's leftover ligands are left out, and only a few sorts of loss were searched. A form that has given off a by-product is assumed not to return, though on a hydroxylated oxide it might, by taking a neighbouring OH's proton.", "the_inhibitor's_fate": {"Mo(110)": {"note": "These leave out its decomposition, which has no calculated rate.", "r²SCAN+rVV10": ["stays unless it decomposes", "stays unless it decomposes", "stays unless it decomposes"], "rev-vdW-DF2": ["stays unless it decomposes", "stays unless it decomposes", "stays but may not fill its layer"], "optB88-vdW": ["stays unless it decomposes", "stays unless it decomposes", "stays unless it decomposes"]}, "Si₃N₄": {"r²SCAN+rVV10": ["reacts too slowly to stay", "reacts too slowly to stay", "reacts too slowly to stay"], "rev-vdW-DF2": ["reacts too slowly to stay", "reacts too slowly to stay", "reacts too slowly to stay"], "optB88-vdW": ["reacts too slowly to stay", "reacts too slowly to stay", "reacts too slowly to stay"], "HSE06-D3(BJ)": ["reacts too slowly to stay", "reacts too slowly to stay", "reacts too slowly to stay"], "ωB97M-V": ["reacts too slowly to stay", "reacts too slowly to stay", "reacts too slowly to stay"]}}, "log10_of_the_precursor's_uptake_on_Mo(110)_over_that_on_Si₃N₄": {"without the inhibitor": {"r²SCAN+rVV10": [0.2, 1.0, 1.7], "rev-vdW-DF2": [2.2, 2.9, 3.3], "optB88-vdW": [0.5, 1.8, "1.4 to 2.4"], "spread": [2.0, 1.9, 1.9]}}, "at_400_C": {"without the inhibitor": "By r²SCAN+rVV10, on Mo(110) the precursor binds by 3.4 eV and stays, and is assumed to be taken up at every collision, which is an upper limit, as any barrier on its way in is left out. On Si₃N₄ the precursor is taken up by reacting (N–H* + MoF₆ → N–MoF₅* + HF), at about 10^3 s⁻¹. Its calculated uptake is at least tenfold faster on Mo(110) by all 3 methods. It's over 1 s⁻¹ on both by all 3 methods."}}, "run_times": {"about": "Measured hours of all the calculations that this pair draws on, most of which other records share. A card is a GPU.", "programs": ["dft", "dft", "PET-MAD-S 1.6.0", "dft-python", "simple-dftd3 1.7"], "r²SCAN+rVV10": {"core_hours": 2221.9}, "rev-vdW-DF2": {"core_hours": 166.94}, "optB88-vdW": {"core_hours": 181.86}, "HSE06-D3(BJ)": {"core_hours": 1.99, "card_hours": 0.15}, "ωB97M-V": {"core_hours": 2.83, "card_hours": 0.17}, "searches, and other runs": {"core_hours": 498.63, "card_hours": 0.28}}}